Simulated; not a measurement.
{"formula": "Sn2P2S6", "space_group": "Pc", "property": "relaxed structure and ground state", "method": {"name": "HSEsol", "program": "dft", "in_general": "The crystal is relaxed with density functional theory in a plane-wave PAW code, using HSEsol, a hybrid of PBEsol with a quarter of exact exchange at short range, with spin. DFT starts from a learned potential's guess (PET-MAD or PET-OMat) where that lies near the starting structure, and from the starting structure too where the guess goes far. A few collinear magnetic orders are tried wherever a moment survives, and the relaxation keeps the starting symmetry unless such an order lowers it. All this is at 0 K, for perfectly ordered crystals, without zero-point energy, spin–orbit coupling, a Hubbard U or long-range dispersion forces. Here r²SCAN relaxes each crystal first and searches its magnetic orders. HSEsol then relaxes it again on a coarser k-mesh, and its energy is corrected to the usual mesh by the change that r²SCAN shows between the two. In HSE06, where we tested it, that leaves an error of about 2 meV per atom in an insulator, and up to 20 in a metal. Where both functionals give a crystal no moments and a gap of over 0.15 eV, and r²SCAN shows that the coarser mesh displaces its structure, that is corrected in the same way.", "caveats": ["HSEsol keeps HSE06's screening length, which HSE06's authors chose partly by its agreement with 13 solids' measured band gaps, and this crystal may have been among them."]}, "notes": ["Its formula, as written here, counts as 2 formula units."], "structure": {"cell": {"a": 6.482, "b": 7.498, "c": 11.402, "beta": 124.02}, "sites": [["Sn", "2a", 0, 0.1076, 0], ["Sn", "2a", 0.4383, 0.3734, 0.5045], ["P", "2a", 0.0652, 0.3631, 0.6447], ["P", "2a", 0.3214, 0.1473, 0.7777], ["S", "2a", 0.0963, 0.0509, 0.2608], ["S", "2a", 0.2965, 0.4472, 0.1547], ["S", "2a", 0.4776, 0.0701, 0.6734], ["S", "2a", 0.5574, 0.2426, 0.9733], ["S", "2a", 0.8364, 0.2488, 0.4538], ["S", "2a", 0.8912, 0.4489, 0.7353]], "relaxed_in": "HSEsol", "starting_structure": "a measured one from the Crystallography Open Database", "before_relaxation": {"space_group": "Pc", "cell": {"a": 6.513, "b": 7.488, "c": 11.31, "beta": 124}, "sites": [["Sn", "2a", 0, 0.1144, 0], ["Sn", "2a", 0.4363, 0.3755, 0.5009], ["P", "2a", 0.0682, 0.3608, 0.6566], ["P", "2a", 0.322, 0.1447, 0.7904], ["S", "2a", 0.0979, 0.052, 0.278], ["S", "2a", 0.2975, 0.4483, 0.1672], ["S", "2a", 0.4813, 0.0633, 0.6877], ["S", "2a", 0.5606, 0.2437, 0.9879], ["S", "2a", 0.8361, 0.2511, 0.4628], ["S", "2a", 0.8992, 0.4462, 0.7518]]}}, "values": {"volume_Å3_per_atom": 22.97, "density_g_per_cm3": 3.56, "formation_energy_eV_per_atom": -0.402, "band_gap_eV": 2.47, "least_direct_gap_eV": 2.63, "magnetic_order": "none"}, "measured": ["Measured at an unlisted temperature: a = 6.513 Å, b = 7.488 Å, c = 11.310 Å and β = 124.00° (Zeitschrift für Naturforschung B 29, 312, 1974; COD 7222638). The relaxed volume is 0.4% larger. In the measured cell, the relaxed fractional coordinates put every atom within 0.15 Å of its measured place."], "notes_on_the_results": {"notes": ["Relaxed Sn₂P₂S₆ (its formula unit is taken as SnPS₃): space group Pc, 20 atoms in the primitive cell, 22.97 Å³ per atom, 3.56 g/cm³", "Neighbours: Sn1 has 7 S at 2.71 to 3.36 Å [1 more S at 3.71 Å]. Sn2 has 5 S at 2.69 to 3.09 Å [2 more S at 3.40 to 3.41 Å]. P1 and P2 have 3 S at 2.00 to 2.03 Å and 1 P at 2.20 Å. S1 has 1 P at 2.01 Å and 3 Sn (1 at 2.71, 1 at 3.34 and 1 at 3.40 Å). S2 has 1 P at 2.02 Å and 2 Sn at 2.71 and 3.08 Å. S3, S4 and S5 have 1 P at 2.00 to 2.03 Å and 2 Sn at 2.81 to 3.09 Å. S6 has 1 P at 2.01 Å and 1 Sn at 2.69 Å (P–S–Sn 93°). The shortest Sn–P distance is 3.26 Å.", "DFT ends in this structure both from the starting structure and from a learned potential's guess. Those two relaxations were in r²SCAN, from whose result HSEsol went on.", "Formation energy: −0.402 eV per atom, from grey Sn (space group Fd-3m), black P (space group Cmce; measured enthalpies usually start from red P or else from white P, which lies higher) and orthorhombic S₈ (space group Fddd).", "Magnetism: no moments.", "r²SCAN had relaxed the crystal to 24.68 Å³ per atom.", "Band gap (HSEsol): 2.47 eV, indirect, from a point near k = (0.07, 0.33, −0.07) to a point near k = (0.5, 0.21, 0). The least direct gap is 2.63 eV, at a point near k = (0.43, 0, −0.73). On this structure r²SCAN's gap is 2.13 eV, and its least direct gap is 2.27 eV. Here k is in the reciprocal axes of the conventional cell."]}, "run_times": {"this_calculation": ["r²SCAN single point, 3 runs (20 atoms): from 9 s (12 k-points) to 38 s (24 k-points, spin-polarised) on 4 vCPUs, summing to 79 s.", "r²SCAN single point (20 atoms, 90 k-points): 9 s on 16 vCPUs (AMD EPYC).", "r²SCAN relaxation, 3 runs (20 atoms): from 14 s (72 k-points, 2 steps) to 17 s (24 k-points, 9 steps) on 16 vCPUs (AMD EPYC), summing to 46 s.", "HSEsol relaxation (20 atoms, 12 k-points, 11 steps): 14 min on 16 vCPUs (AMD EPYC).", "r²SCAN single point with band energies, 3 runs (20 atoms, 24 k-points): from 6 s (bands at 19 k-points) to 21 s (bands at 75 k-points) on 16 vCPUs (AMD EPYC), summing to 43 s.", "r²SCAN single point with band energies (20 atoms, 24 k-points, bands at 10 k-points): 16 s on 4 vCPUs (Intel Xeon).", "HSEsol single point with band energies (20 atoms, 24 k-points, bands at 6 k-points): 2.8 min on 16 vCPUs (AMD EPYC).", "Together these used 5.1 vCPU-hours."]}}